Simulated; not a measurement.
{"formula": "Ba3In2Sn9", "space_group": "Immm", "property": "Mössbauer parameters", "of": {"nucleus": "119Sn"}, "method": {"name": "r²SCAN", "program": "dft", "known_error": "In our tests its isomer shifts missed 27 measured ones by 0.12 mm/s on average, and its splittings were typically a quarter off, and too large for tin(II)."}, "notes": ["The parameters are for atoms at rest. Velocities are for the γ ray of 23.87 keV. The splitting has the sign of eQVzz, for the excited level's tabulated quadrupole moment Q of −132 mb (Stone, IAEA, INDC(NDS)-0833, 2021). A site's number counts its element's sites in the structure's order.", "The isomer shift is against CaSnO₃ or SnO₂, from the density at the nucleus by a straight line that is fitted to the measured shifts of 27 sites. How well it ranks similar crystals hasn't been tested.", "Spin–orbit coupling is left out, which can move the gradients at and beside In and Sn. In our tests it moved some heavy elements' by next to nothing, and Bi's in Bi₂Se₃ by over half.", "Where the asymmetry is near 1, the signs and Vzz's axis say little.", "The remaining notes are on the crystal's structure and ground state.", "r²SCAN puts grey tin, the reference for Sn, about 0.1 eV per atom too far below white tin, the metal (against the real difference in Mehl et al., arXiv:2010.07168). So a metal's formation energy can be about 0.1 eV too high for each Sn atom, as our fit to measured intermetallics also finds, with a wide scatter. That changes its energy above the hull only where elemental Sn is a competing phase."], "structure": {"cell": {"a": 5.27, "b": 11.645, "c": 14.571}, "sites": [["Ba", "2a", 0, 0, 0], ["Ba", "4i", 0, 0, 0.3071], ["In", "4h", 0, 0.1857, 0.5], ["Sn", "2d", 0.5, 0, 0.5], ["Sn", "8l", 0, 0.2755, 0.15], ["Sn", "8l", 0, 0.3603, 0.3473]], "relaxed_in": "r²SCAN", "starting_structure": "a calculated one from the Alexandria database"}, "values": {"sites": {"Sn1": {"isomer_shift_mm_per_s": 2.86, "quadrupole_splitting_mm_per_s": -1.24, "Vzz_1e21_V_per_m2": 14.9, "asymmetry": 0.2, "Vzz_axis": "along b"}, "Sn2": {"isomer_shift_mm_per_s": 2.6, "quadrupole_splitting_mm_per_s": 0.66, "Vzz_1e21_V_per_m2": -7.94, "asymmetry": 0.1, "Vzz_axis": "along b"}, "Sn3": {"isomer_shift_mm_per_s": 2.48, "quadrupole_splitting_mm_per_s": 0.38, "Vzz_1e21_V_per_m2": -4.01, "asymmetry": 0.93, "Vzz_axis": "towards a neighbouring Sn"}}, "mean_isomer_shift_mm_per_s": 2.58}, "ground_state": {"method": "r²SCAN", "program": "dft", "energy_above_hull_meV_per_atom": 95, "magnetic_order": "none"}, "notes_on_the_results": {"notes": ["At Sn3, a coarser mesh of k-points changes the quadrupole splitting by 0.02 mm/s.", "By Löwdin's projections, Sn1's valence shell holds 1.63 s and 2.31 p electrons, of which the p orbital along the axis of Vzz holds 0.65 electrons, and the two across it 0.83 each on average; Sn2's valence shell holds 1.55 s and 2.47 p electrons, of which the p orbital along the axis of Vzz holds 0.91 electrons, and the two across it 0.78 each on average; Sn3's valence shell holds 1.50 s and 2.60 p electrons, of which the p orbital along the axis of Vzz holds 0.89 electrons, and the two across it 0.85 each on average. These counts move charge from anions to cations, so they compare only between sites with like neighbours, and to about 0.03 electron. In our tests an imbalance of under 0.2 electron followed the gradient poorly. In a few test crystals an s electron was worth about +3.6 mm/s of shift, and a p electron −0.4."]}, "run_times": {"this_property": ["r²SCAN single point with electric field gradients, 2 runs (14 atoms): 14 s (432 k-points) and 20 s (288 k-points) on 16 vCPUs.", "r²SCAN single point (14 atoms, 288 k-points): 26 s on 16 vCPUs (Intel Xeon).", "Together these used 16 vCPU-minutes."]}}